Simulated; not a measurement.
{"formula": "FeSn2", "space_group": "I4/mcm", "property": "plasma frequency and Fermi velocity", "method": {"name": "r²SCAN", "program": "The DFT code and BoltzTraP2 26.3.1", "known_error": "In our tests on 28 metals, its plasma frequencies missed the measured ones by 13% in the median and were mostly too high, most of all in the magnets Fe and FeSn, at 1.7 and 2.6 times the measured."}, "notes": ["BoltzTraP2 interpolated the bands from 236 irreducible k-points. The sums over the Fermi surface are at 300 K, without spin–orbit coupling. The plasma frequency is Drude's, unscreened. All electrons are taken to have one mean free path λ, which isn't calculated. Correlations that make electrons heavier are left out.", "These are the figures of the magnetic order that is given, and can change much with that order.", "The remaining notes are on the crystal's structure and ground state.", "r²SCAN puts the magnetic metals Cr, Fe and Co too low in energy beside many of their compounds, so one that has been made can seem unstable, most of all where that element is among its competing phases. r²SCAN puts grey tin, the reference for Sn, about 0.1 eV per atom too far below white tin, the metal (against the real difference in Mehl et al., arXiv:2010.07168). So a metal's formation energy can be about 0.1 eV too high for each Sn atom, as our fit to measured intermetallics also finds, with a wide scatter. That changes its energy above the hull only where elemental Sn is a competing phase.", "r²SCAN can give a metal moments that are too large, or that the real one lacks, and can choose the wrong order."], "structure": {"cell": {"a": 6.589, "c": 5.311}, "sites": [["Fe", "4a", 0, 0, 0.25], ["Sn", "8h", 0.1611, 0.6611, 0]], "relaxed_in": "r²SCAN", "starting_structure": "a measured one from the Crystallography Open Database"}, "values": {"plasma_frequency_eV": 2.79, "rms_fermi_velocity_1e5_m_per_s": 5.68, "resistivity_times_mean_free_path_1e-16_ohm_m2": 37.5, "lowest_plasma_frequency_eV": 2.51, "highest_plasma_frequency_eV": 2.92, "resistivity_times_mean_free_path_along_best_axis_1e-16_ohm_m2": 35.7, "resistivity_times_mean_free_path_along_worst_axis_1e-16_ohm_m2": 41.4}, "ground_state": {"method": "r²SCAN", "program": "dft", "energy_above_hull_meV_per_atom": 124, "magnetic_order": "antiferromagnetic"}, "notes_on_the_results": {"notes": ["The plasma frequency is 2.92 eV in the ab plane and 2.51 along c, with a root mean square of 2.79.", "The resistivity times λ is 35.7 × 10⁻¹⁶ Ω m² in the ab plane and 41.4 along c, with a harmonic mean of 37.5."]}, "run_times": {"this_property": ["r²SCAN single point with band energies, 5 runs (12 atoms, 384 k-points, spin-polarised): from 35 s (bands at 42 k-points) to 66 s (bands at 320 k-points) on 16 vCPUs, summing to 4.4 min.", "BoltzTraP2, band interpolation and Boltzmann transport, 3 runs (12 atoms): from 5 s (12 bands, 42 irreducible k-points) to 7 s (14 bands, 100 irreducible k-points) on 4 vCPUs (AMD EPYC), summing to 18 s.", "Together these used 72 vCPU-minutes."]}}